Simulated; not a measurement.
{"formula": "RbCdNpTe3", "space_group": "P2_1/m", "property": "effective masses", "method": {"name": "r²SCAN+rVV10 without spin–orbit coupling or phonons, as the bare bands' conductivity masses, averaged over each edge's carriers at 300 K", "program": "The DFT code and BoltzTraP2 26.3.1", "known_error": "We have no test on magnets or on f bands, whose masses depend strongly on the functional."}, "notes": ["A carrier's mass is the harmonic mean over directions.", "The distance to the next band is the least at one k-point, among the states within 0.1 eV of the edge.", "A density-of-states mass is that of one band with both spins which would hold as many carriers.", "The moments are held in their order, which a real crystal may have lost at 300 K. Another order, even of nearly the same energy, can halve or double a heavy mass.", "Values are capped at 50 mₑ. A heavier mass is only rough, and the interpolation's noise can make it far too light.", "In reality an actinide's 5f bands are much changed by spin–orbit coupling and by correlation, which are left out, so the figures for any edge that is made of them are only a rough guide.", "Coordinates of k are in the reciprocal axes of the conventional cell.", "The remaining notes are on the crystal's structure and ground state.", "A partly filled 5f shell has several states in r²SCAN, and a calculation can end in one that is up to 0.1 eV per atom above the lowest, with another gap and another ranking of the magnetic orders.", "The ground state's moments on neptunium are the spins alone, without the orbital moments that spin–orbit coupling brings. The real moments on neptunium, and their order, may be quite different, or they may vanish.", "The ground state's two gaps alone don't show whether spin–orbit coupling has inverted the bands.", "With moments on an open 5f shell, the gap in r²SCAN+rVV10 was typically one to two thirds of HSE06's in our tests, both without spin–orbit coupling, which may narrow them.", "With spin–orbit coupling a gap in r²SCAN+rVV10 is usually too narrow, unless the bands are inverted, so it needn't be nearer the real one than the gap without.", "r²SCAN+rVV10 can choose the wrong magnetic order, or give one to a crystal that really has none."], "caution": "Some of these results are doubtful; see the notes after them.", "values": {"electron_mass_mₑ": 0.47, "electron_masses_by_direction_mₑ": {"along b": 0.19, "along a": 1.0, "normal to the ab plane": 5.2}, "electron_density_of_states_mass_mₑ": 0.6, "effective_density_of_conduction_states_at_300_K_per_cm3": 1.2e+19, "conduction_bottom_at": "Γ", "distance_to_the_next_conduction_band_of_its_spin_eV": 0.14, "distance_to_the_conduction_bottom_of_the_other_spin_eV": 0.26, "hole_mass_mₑ": 0.8, "hole_masses_by_direction_mₑ": {"along b": 0.27, "at 2° from [101]": 12, "at 8° from [10−1]": "over 50"}, "hole_density_of_states_mass_mₑ": 2.6, "effective_density_of_valence_states_at_300_K_per_cm3": 1.1e+20, "valence_top_at": "zone-boundary point k = (0, 0, 0.5)", "distance_to_the_next_valence_band_of_its_spin_eV": 0.0, "distance_to_the_valence_top_of_the_other_spin_eV": 0.95}, "structure": {"cell": {"a": 9.668, "b": 4.588, "c": 10.7, "beta": 106.95}, "sites": [["Rb", "2e", 0.2142, 0.25, 0.2476], ["Cd", "2e", 0.0843, 0.25, 0.6109], ["Np", "2e", 0.6763, 0.25, 0.1375], ["Te", "2e", 0.0996, 0.25, 0.8744], ["Te", "2e", 0.5363, 0.25, 0.8356], ["Te", "2e", 0.7763, 0.25, 0.4616]], "relaxed_in": "r²SCAN+rVV10", "starting_structure": "a calculated one from the Alexandria database"}, "ground_state": {"method": "r²SCAN+rVV10", "program": "dft", "energy_above_hull_meV_per_atom": 22, "magnetic_order": "ferromagnetic", "kind_of_order_is_decided_in_this_method": false}, "notes_on_the_results": {"notes": ["Spin–orbit coupling, which is left out, takes much of r²SCAN+rVV10's gap, so the real masses may be far from these, and even several times lighter.", "The valence band comes within 0.02 eV of its top at Γ too.", "Holes, whose edge lies at the zone-boundary point k = (0, 0, 0.5): 0.27 mₑ along b, 11.7 at 2° from [101] and 58 at 8° from [10−1], with a harmonic mean of 0.80. Their band comes within 0.02 eV of that edge at Γ, where the gap counts as direct. Their density-of-states mass, that of one band with both spins which would hold as many carriers as all their valleys do, is 2.64 mₑ. At the edge's own wavevector, the next band of its spin lies 0.05 eV lower. Among the states within 0.1 eV of the edge, that vertical distance falls to zero. The other spin's edge lies about 0.95 eV lower.", "The remaining notes are on the crystal's structure and ground state.", "The magnetic order is undecided, since the lowest states are too close to rank with confidence.", "The gap depends on the order: in r²SCAN+rVV10 and on the same k-points, another state, with opposed spins and no net moment, has a gap that is 0.11 eV wider."]}, "run_times": {"this_property": ["r²SCAN+rVV10 single point with band energies, 7 runs (12 atoms, 84 k-points, spin-polarised): from 94 s (bands at 1 k-point) to 6.6 min (bands at 320 k-points) on 16 vCPUs (Intel Xeon), summing to 27 min.", "BoltzTraP2, band interpolation and Boltzmann transport (12 atoms, 14 bands, 783 irreducible k-points): 30 s on 4 vCPUs (AMD EPYC).", "Together these used 7.1 vCPU-hours."]}}